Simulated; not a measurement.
{"formula": "HoTaO4", "space_group": "C2/c", "property": "Bader charges", "method": {"name": "r²SCAN, with Bader's analysis of the density", "program": "our DFT code", "known_error": "In our tests on ten compounds of lanthanides with 4f in the core, our DFT code's charge on the lanthanide was 0.03 to 0.08 e higher than VASP's, and no other element's differed by more."}, "notes": ["Sites are numbered by element in the order of the structure's list, and are given only where an element's atoms differ by 0.05 e or more.", "A Bader charge is not an oxidation state: in a salt it's usually smaller, and in an alloy it also counts how the atoms share the space.", "Our own script averages the atoms' charges, and gives any maximum of the density on a bond between two like atoms of a non-metal or metalloid to those atoms.", "The values leave out spin–orbit coupling.", "The remaining notes are on the crystal's structure and ground state.", "Ho is calculated as trivalent, with its 4f electrons held in the core, so their moment and levels are left out. Its PAW file is pslibrary's, regenerated with an added f projector that was set by agreement with VASP.", "The gap in r²SCAN is usually too narrow, but the 4f levels that are left out, above all Pr's and Tb's, can really lie inside a wide gap, and make the real one narrower still.", "The ground state's values with spin–orbit coupling are our DFT code's without it, plus the changes that VASP finds in r²SCAN, since our DFT code can't add it with our PAW files that hold 4f electrons in the core."], "values": {"mean_charges_e": {"Ho": 2.27, "Ta": 2.95, "O": -1.31}, "charges_of_unlike_sites_e": {"O1": -1.28, "O2": -1.34}, "mean_basin_volumes_Å3": {"Ho": 12.3, "Ta": 9.5, "O": 12.7}}, "structure": {"cell": {"a": 6.963, "b": 10.901, "c": 5.048, "beta": 130.83}, "sites": [["Ho", "4e", 0, 0.1312, 0.25], ["Ta", "4e", 0, 0.6026, 0.25], ["O", "8f", 0.1587, 0.2894, 0.6604], ["O", "8f", 0.2442, 0.4687, 0.2133]], "relaxed_in": "r²SCAN", "starting_structure": "a calculated one from the Materials Project"}, "ground_state": {"method": "r²SCAN", "program": "our DFT code", "energy_above_hull_meV_per_atom": 0, "magnetic_order_without_4f_moments": "none"}, "run_times": {"this_property": ["Our DFT code, r²SCAN single point with Bader charges (12 atoms, 288 k-points): 23 s on 4 vCPUs (AMD EPYC)."]}}